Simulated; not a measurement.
{"formula": "Cu3Si", "space_group": "Pmmn", "property": "pair of antisites", "of": {"defect": "Cu and Si on each other's sites", "charge": 0}, "method": {"name": "r²SCAN supercell, relaxed in a fixed cell", "program": "dft", "known_error": "It wasn't checked against measurement; in seven tests a larger cell changed it by up to 0.34 eV, and may change it by more where the two atoms aren't neighbours or leave their sites."}, "notes": ["Two nearby atoms of unlike elements, from among Cu and Si, were exchanged in a supercell of 64 atoms that repeats every 9.6 Å, and all atoms were relaxed in the fixed cell.", "An element's sites are numbered in the order in which the structure lists them."], "structure": {"origin_choice": 2, "cell": {"a": 4.083, "b": 5.134, "c": 4.44}, "sites": [["Cu", "2a", 0.25, 0.25, 0.1528], ["Cu", "4e", 0.25, 0.0008, 0.666], ["Si", "2b", 0.25, 0.75, 0.1816]], "relaxed_in": "r²SCAN", "starting_structure": "a calculated one from the Alexandria database"}, "values": {"energy_to_exchange_two_nearby_atoms_eV": 0.72}, "ground_state": {"method": "r²SCAN", "program": "dft", "energy_above_hull_meV_per_atom": 12, "magnetic_order": "none"}, "notes_on_the_results": {"notes": ["The cheapest pair is Cu2–Si (2.50 Å), whose exchange takes 0.72 eV.", "The mean distance to the atoms that were nearest to each site goes from 2.54 to 2.55 Å with Si on Cu2's site (9 Cu and 3 Si, which end at 2.42 to 2.74 Å) and from 2.54 to 2.55 Å with Cu on Si's site (11 Cu and 1 Si, which end at 2.42 to 2.62 Å).", "A learned potential (PET-OMat) gave DFT its first guesses, and found no other low minimum by pushing the atoms around this pair, leaving aside any in which it goes back. Also relaxed: Cu1–Si (2.52 Å), 0.13 eV higher; Cu1–Si (2.57 Å), 0.16 eV higher; Cu2–Si (2.63 Å), 0.17 eV higher."]}, "run_times": {"this_property": ["The learned potential PET-OMat, relaxations of a supercell with an antisite pair (64 atoms, 4 defect positions): 31 s on 16 vCPUs (AMD EPYC).", "r²SCAN relaxation in a fixed cell, 5 runs (64 atoms, 3×3×3 k-mesh, 4 steps): 79 s to 2.2 min each on 16 vCPUs (AMD EPYC), summing to 8.0 min.", "r²SCAN single point, 13 runs: from 15 s (8 atoms, 1,728 k-points) to 7.8 min (64 atoms, 6×6×6 k-mesh) on 16 vCPUs (AMD EPYC), summing to 42 min.", "r²SCAN single point (8 atoms, 216 k-points): 12 s on 4 vCPUs (AMD EPYC).", "Together these used 14 vCPU-hours.", "Its runs, timed or not, include those on the perfect crystal."]}}